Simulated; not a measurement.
{"formula": "RbPaSe2Cl", "space_group": "P2_1/m", "property": "effective masses", "method": {"name": "r²SCAN+rVV10 without spin–orbit coupling or phonons, as the bare bands' conductivity masses, averaged over each edge's carriers at 300 K", "program": "The DFT code and BoltzTraP2 26.3.1"}, "notes": ["A carrier's mass is the harmonic mean over directions.", "The distance to the next band is the least at one k-point, among the states within 0.1 eV of the edge.", "The masses are averaged over magnetic domains.", "The moments are held in their order, which a real crystal may have lost at 300 K. Another order, even of nearly the same energy, can halve or double a heavy mass.", "Values are capped at 50 mₑ. A heavier mass is only rough, and the interpolation's noise can make it far too light.", "In reality an actinide's 5f bands are much changed by spin–orbit coupling and by correlation, which are left out, so the figures for any edge that is made of them are only a rough guide.", "The remaining notes are on the crystal's structure and ground state.", "Few compounds of Pa have been made, so a missing competing phase is likelier than usual.", "A partly filled 5f shell has several states in r²SCAN, and a calculation can end in one that is up to 0.1 eV per atom above the lowest, with another gap and another ranking of the magnetic orders.", "r²SCAN puts the filled 5f levels of protactinium too high and the empty ones too low, so the real gap may be much wider than r²SCAN's.", "With spin–orbit coupling a gap in r²SCAN+rVV10 is usually too narrow, so it needn't be nearer the real one than the gap without.", "r²SCAN+rVV10 can choose the wrong magnetic order, or give one to a crystal that really has none."], "caution": "Some of these results are doubtful; see the notes after them.", "values": {"electron_mass_mₑ": 18, "electron_masses_by_direction_mₑ": {"along b": 7.3, "along c": 46, "normal to the bc plane": "over 50"}, "electron_density_of_states_mass_mₑ": 9.2, "effective_density_of_conduction_states_at_300_K_per_cm3": 7e+20, "distance_to_the_next_conduction_band_of_its_spin_eV": 0.05, "hole_mass_mₑ": "over 50", "hole_masses_by_direction_mₑ": {"along c": "over 50", "along b": "over 50", "normal to the bc plane": "over 50"}, "hole_density_of_states_mass_mₑ": 22, "effective_density_of_valence_states_at_300_K_per_cm3": 2.6e+21, "distance_to_the_next_valence_band_of_its_spin_eV": 0.07}, "structure": {"cell": {"a": 9.093, "b": 4.239, "c": 9.092, "beta": 103.46}, "sites": [["Rb", "2e", 0.235, 0.25, 0.318], ["Pa", "2e", 0.3389, 0.25, 0.8245], ["Se", "2e", 0.6339, 0.25, 0.3709], ["Se", "2e", 0.664, 0.25, 0.9553], ["Cl", "2e", 0.0399, 0.25, 0.7488]], "relaxed_in": "r²SCAN+rVV10", "starting_structure": "a calculated one from the Alexandria database"}, "ground_state": {"method": "r²SCAN+rVV10", "program": "dft", "energy_above_hull_meV_per_atom": 45, "magnetic_order": "antiferromagnetic", "kind_of_order_is_decided_in_this_method": false}, "notes_on_the_results": {"notes": ["Electrons: 7.29 mₑ along b, 46.0 along c and 140 normal to the bc plane, with a harmonic mean of 18.1. Their density-of-states mass, with all bands and valleys, is 9.20 mₑ. At the edge's own wavevector, the next band of its spin lies 0.10 eV higher. Among the states within 0.1 eV of the edge, that vertical distance falls to about 0.05 eV.", "Holes: 380 mₑ along c, 3200 along b and 19000 normal to the bc plane, with a harmonic mean of 1000. Their density-of-states mass, with all bands and valleys, is 21.8 mₑ. At the edge's own wavevector, the next band of its spin lies 0.07 eV lower. Among the states within 0.1 eV of the edge, that vertical distance is no smaller.", "The gap of these bands, 0.76 eV, is well under HSE06's, 2.34, so their edges may be other states than the real ones, or have other shapes.", "The magnetic cell is twice as large as the crystal's primitive cell. That folds the bands, so the next band can be the same one, brought from another wavevector.", "The remaining notes are on the crystal's structure and ground state.", "The ground state's moments on protactinium are the spins alone, without the orbital moments that spin–orbit coupling brings. The real moments on protactinium, and their order, may be quite different, or they may vanish.", "The magnetic order is undecided, since the lowest states are too close to rank with confidence."], "on_the_method": {"known_error": "We have no test on magnets or on bands as narrow as its electrons' and holes', whose masses depend strongly on the functional, and whose real carriers often hop as small polarons."}}, "run_times": {"this_property": ["r²SCAN+rVV10 single point with band energies, 4 runs (20 atoms, 64 k-points, spin-polarised): from 80 s (bands at 46 k-points) to 5.5 min (bands at 320 k-points) on 16 vCPUs (Intel Xeon), summing to 14 min.", "BoltzTraP2, band interpolation and Boltzmann transport (20 atoms, 20 bands, 192 irreducible k-points): 3 s on 4 vCPUs (AMD EPYC).", "Together these used 3.9 vCPU-hours."]}}